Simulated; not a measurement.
{"formula": "Y2Te3", "space_group": "R-3m", "property": "point defect", "of": {"defect": "La on Y's site"}, "method": {"name": "r²SCAN+rVV10 supercell at one k-point, searched from several starting structures in PBEsol, corrected for its size, and set against HSE06's band edges", "program": "VASP 6.6.1, with our DFT code for the band edges and the permittivity, and pydefect 0.10.1 for the correction"}, "notes": ["Charges from +2 to −2 were calculated, in a supercell of 50 atoms whose images lie 11.5 Å apart. There, at one mean-value k-point, away from Γ, VASP relaxed 15 defect structures with PBEsol, and then, with r²SCAN+rVV10, the best at each charge that the defect held. A relaxation stops, often at its first step in the second functional, once it is predicted to gain under 4 meV more in the first or 8 meV in the second, and that gain is counted. One that runs out of steps may have up to 50 meV left. The size correction (after Kumagai and Oba) uses a static permittivity of 7.7 to 17.2 by axis.", "Where La has a partly filled d or f shell, its levels are less sure, since r²SCAN misplaces such a shell.", "An electron that might trap itself beside it wasn't sought. Only the nearest neighbours are listed, so longer bonds may be left out.", "The remaining notes are on the crystal's structure and ground state.", "The gap in r²SCAN+rVV10 is typically 20 to 30% too narrow, by our tests.", "With spin–orbit coupling a gap in r²SCAN+rVV10 is usually too narrow, so it needn't be nearer the real one than the gap without."], "caution": "The crystal's structure or ground state is in some doubt; see the notes after the results.", "structure": {"cell": {"a": 4.365, "c": 31.413}, "sites": [["Y", "6c", 0, 0, 0.3969], ["Te", "3a", 0, 0, 0], ["Te", "6c", 0, 0, 0.2196]], "relaxed_in": "r²SCAN+rVV10", "starting_structure": "a calculated one from the Alexandria database"}, "values": {"host_band_gap_eV": 1.51, "stable_charges": [0], "transition_levels": [], "formation_energy_with_fermi_level_at_valence_band_top_eV": {"0": 0.97}, "formation_energy_with_fermi_level_in_mid_gap_eV": 0.97, "growth_for_these_energies": {"favours_the_defect": "most", "chemical_potentials_from_elements_at_0_K_eV": {"La": -4.26, "Y": -3.1}, "in_equilibrium_with": ["solid LaY₃Te₆ (structure by analogy)"]}}, "ground_state": {"method": "r²SCAN+rVV10", "program": "our DFT code", "energy_above_hull_meV_per_atom": 74, "magnetic_order": "none"}, "notes_on_the_results": {"notes": ["Aligned by the mean electrostatic potential, HSE06's valence-band top lies 0.20 eV below r²SCAN+rVV10's, and its conduction-band bottom 0.10 eV above r²SCAN+rVV10's, whose gap is 1.22 eV with the supercell's settings. These values leave out spin–orbit coupling, which narrows the ground state's gap by 0.21 eV. Unless it is said below, a deep level stays put while those edges move, so its depth changes by that edge's shift.", "The defect is neutral at every Fermi level, with no level in the gap.", "At a charge of 0, it has 6 Te at 3.08 to 3.32 Å, where Y had 6 Te at 2.97 to 3.22 Å.", "The remaining notes are on the crystal's structure and ground state.", "The crystal lies 74 meV per atom above another structure of this formula, one from the Materials Project in space group Fddd."], "on_the_method": {"known_error": "This sort of defect wasn't checked systematically, but donors' levels deeper than 0.1 eV were 0.4 eV from measured ones on average, and anion vacancies' 0.6 eV; formation energies were 0.5 eV off for Schottky and Frenkel pairs, nearly all in halides, and a like calculation of neutral oxygen vacancies was 0.8 eV off."}}, "run_times": {"this_property": ["Our DFT code, r²SCAN single point, 2 runs (5 atoms): 5 s (64 k-points) and 9 s (338 k-points) on 4 vCPUs (Intel Xeon).", "Our DFT code, r²SCAN single point with band energies, 4 runs (5 atoms): from 7 s (64 k-points, bands at 19 k-points) to 9 s (64 k-points, bands at 49 k-points) on 4 vCPUs (Intel Xeon), summing to 31 s.", "Our DFT code, HSE06 single point with band energies (5 atoms, 100 k-points, bands at 4 k-points): 80 s on 16 vCPUs (Intel Xeon).", "Our DFT code, r²SCAN DFPT Γ-point phonons, permittivity and Born charges with their ground state (5 atoms, 100 k-points, 500-point k-mesh for the density and further k-points of its own for the field's response): 71 s on 16 vCPUs (Intel Xeon).", "pydefect, finite-size charge corrections, 12 runs: 2 to 3 s each on 4 vCPUs (AMD EPYC), summing to 30 s.", "Its runs, timed or not, include those on the perfect crystal, and any on an element, but not those behind its hull of competing phases."]}}